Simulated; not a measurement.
{"formula": "C9H9FN2O", "space_group": "P-1", "property": "orbital make-up of the electronic states", "method": {"name": "r²SCAN+rVV10, with Löwdin's projections of the states", "program": "our DFT code", "known_error": "In our tests on 61 crystals, our DFT code and VASP agreed within 0.05 eV on a centre and 1 point on a share nine times in ten, but another choice of orbitals often changes a share by 10 to 60% of itself, and typically moves a centre by 0.1 eV, or by 0.3 for an early metal's d and 0.7 for a metal's p."}, "notes": ["Our DFT code projects the states on free atoms' orbitals, made orthogonal by Löwdin's method, and our own script averages over energy, so counts and shares are approximate.", "A shell's centre is the mean energy of the middle 80% of its filled states, over all its element's atoms, and its marks are the means around their 10% and 90% points. Its count includes its share of the bonds, so a formally empty shell has one too.", "Energies are from the valence-band top, and states are counted down to −12 eV. A shell may have gaps between its marks, so its centre is a mean and needn't be a level. Weight in a distant band can pull a mark far out, and the centre too.", "The shares of the highest filled and the lowest empty state are means over any states that are degenerate with them. Those within 0.3 eV can differ, since a flatter band nearby can outweigh that state.", "The rest of the states lies in shells that aren't named, such as most elements' outer s, or in no orbital, as between the atoms.", "The remaining notes are on the crystal's structure and ground state.", "In a crystal of molecules, the gap in r²SCAN+rVV10 was typically 35 to 45% narrower than by G₀W₀ in our tests."], "caution": "Some of these results are doubtful; see the notes after them.", "values": {"filled_shells": {"C 2p": {"electrons_per_atom": 2.7, "centre_eV": -5.01, "lower_mark_eV": -9.3, "upper_mark_eV": -1.1}, "H 1s": {"electrons_per_atom": 0.7, "centre_eV": -5.87, "lower_mark_eV": -10.3, "upper_mark_eV": -2.9}, "O 2p": {"electrons_per_atom": 4.7, "centre_eV": -3.45, "lower_mark_eV": -6.9, "upper_mark_eV": -0.7}, "N 2p": {"electrons_per_atom": 3.5, "centre_eV": -5.24, "lower_mark_eV": -10.7, "upper_mark_eV": -0.6}, "F 2p": {"electrons_per_atom": 5.3, "centre_eV": -6.04, "lower_mark_eV": -9.4, "upper_mark_eV": -3.3}}, "shares_within_0.3_eV_of_the_valence_band_top_percent": {"C 2p": 50, "N 2p": 35, "O 2p": 12, "H 1s": 1, "F 2p": 1, "the rest": 1}, "shares_within_0.3_eV_of_the_conduction_band_bottom_percent": {"C 2p": 70, "N 2p": 18, "O 2p": 5, "H 1s": 3, "the rest": 4}, "shares_of_the_highest_filled_state_percent": {"C 2p": 41, "N 2p": 39, "O 2p": 18, "H 1s": 1, "the rest": 1}, "shares_of_the_lowest_empty_state_percent": {"C 2p": 69, "N 2p": 17, "O 2p": 6, "H 1s": 4, "the rest": 4}}, "structure": {"cell": {"a": 6.737, "b": 6.904, "c": 9.608, "alpha": 67.77, "beta": 80.73, "gamma": 74.22}, "sites": [["C", "2i", 0.0098, 0.2578, 0.3725], ["C", "2i", 0.0272, 0.1244, 0.2929], ["C", "2i", 0.1397, 0.0755, 0.8052], ["C", "2i", 0.151, 0.9314, 0.7223], ["C", "2i", 0.1746, 0.6594, 0.5609], ["C", "2i", 0.2444, 0.5543, 0.0766], ["C", "2i", 0.3308, 0.0756, 0.8659], ["C", "2i", 0.3394, 0.8496, 0.6562], ["C", "2i", 0.3503, 0.7166, 0.5757], ["H", "2i", 0.07, 0.35, 0.9359], ["H", "2i", 0.1756, 0.0632, 0.2439], ["H", "2i", 0.1766, 0.5593, 0.4967], ["H", "2i", 0.2967, 0.0745, 0.981], ["H", "2i", 0.3696, 0.5859, 0.1193], ["H", "2i", 0.3888, 0.22, 0.8005], ["H", "2i", 0.4527, 0.9338, 0.8686], ["H", "2i", 0.4787, 0.8932, 0.6639], ["H", "2i", 0.4974, 0.6593, 0.5228], ["O", "2i", 0.2742, 0.4228, 0.0133], ["N", "2i", 0.0407, 0.8076, 0.176], ["N", "2i", 0.0556, 0.6731, 0.0995], ["F", "2i", 0.1834, 0.3096, 0.3879]], "relaxed_in": "r²SCAN+rVV10", "starting_structure": "a measured one from the Crystallography Open Database"}, "ground_state": {"method": "r²SCAN+rVV10", "program": "our DFT code", "energy_above_hull_meV_per_atom": 281, "magnetic_order": "none"}, "notes_on_the_results": {"notes": ["What a shell has below the lowest energy that is counted, as in the 2s bands of N, O and F, is left out, so its count can be short. That limit may run through a band here, so the marks and centres of H 1s and N 2p may depend on it.", "The remaining notes are on the crystal's structure and ground state.", "Its volume ends 8% smaller than in the measured structure from which it began. The calculation leaves out thermal and zero-point expansion."]}, "run_times": {"this_property": ["Our DFT code, r²SCAN+rVV10 single point with density of states (44 atoms, 48 k-points, 567-point k-mesh for the density of states): 66 s on 16 vCPUs (AMD EPYC)."]}}